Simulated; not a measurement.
{"formula": "Dy2Mo3Si4", "space_group": "P2_1/c", "property": "surface energy and work function", "of": {"face": "(0 1 0)", "termination": "DyMo, with Si at 0.24 Å beneath it as cut"}, "method": {"name": "r²SCAN on a slab", "program": "our DFT code", "known_error": "In our r²SCAN tests, work functions were 0.2 eV too low on average and up to 0.7 (37 faces of 16 crystals), and five elements' mean surface energies within 21% of measurement; compounds' are untested."}, "notes": ["The surface stress is rough: in our test on one face of a metal, it went from 0.8 to 1.9 N/m with the mesh and the thickness.", "The cut breaks 13.8 Dy–Si (2.82 to 2.89 Å), 13.8 Mo–Si (2.52 to 2.69 Å), 9.2 Dy–Mo (3.23 to 3.28 Å), 4.6 Dy–Dy (3.54 Å) and 4.6 Mo–Mo (3.05 Å) bonds per nm², for the two new faces together.", "The slab is bare and stoichiometric. A learned potential (PET-OMat) chose its cut and starting positions, from which r²SCAN relaxed it. A reconstruction may have been missed, and no other thickness was tried.", "The remaining notes are on the crystal's structure and ground state.", "Dy is calculated as trivalent, with its 4f electrons held in the core, so their moment and levels are left out. Its PAW file is pslibrary's, regenerated with an added f projector that was set by agreement with VASP."], "caution": "The crystal's structure or ground state is in some doubt; see the notes after the results.", "structure": {"cell": {"a": 6.84, "b": 6.902, "c": 6.726, "beta": 108.89}, "sites": [["Dy", "4e", 0.3089, 0.1698, 0.4376], ["Mo", "2a", 0, 0, 0], ["Mo", "4e", 0.2498, 0.6628, 0.2513], ["Si", "4e", 0.0051, 0.6312, 0.8724], ["Si", "4e", 0.4099, 0.5451, 0.6313]], "relaxed_in": "r²SCAN", "starting_structure": "a calculated one from the Materials Project", "slab": {"atoms": 36, "thickness_A": 13.8, "surface_cell": {"a": 6.73, "b": 6.84, "gamma": 108.9}}}, "values": {"surface_energy_J_per_m2": 2.15, "work_function_eV": 3.3, "tensile_surface_stress_averaged_over_directions_N_per_m": 2.1, "outer_atoms_move_out_from_slab_middle_A": {"Mo": -0.26, "Dy": 0.07}}, "ground_state": {"method": "r²SCAN", "program": "our DFT code", "energy_above_hull_meV_per_atom": 5, "magnetic_order_without_4f_moments": "none"}, "notes_on_the_results": {"notes": ["The remaining notes are on the crystal's structure and ground state.", "The crystal lies 5 meV per atom above another structure of this formula, one built by analogy with a form of Lu₂Mo₃Si₄, in space group Pnma."]}, "run_times": {"this_property": ["The learned potential PET-OMat, first guess at the structure, which DFT may not use (18 atoms): 12 s on 4 vCPUs (AMD EPYC).", "The learned potential PET-OMat, screening and relaxations of candidate slabs, 3 runs (at most 112 atoms): from 72 s (1 face) to 6.3 min (15 faces) on 16 vCPUs (AMD EPYC), summing to 9.0 min.", "Our DFT code, r²SCAN relaxation in a fixed cell, 4 runs (cell with vacuum): from 38 s (36 atoms, 36 k-points, 6 steps) to 3.4 min (36 atoms, 36 k-points, 7 steps) on 16 vCPUs, summing to 7.0 min.", "Our DFT code, r²SCAN single point, 8 runs: from 22 s (18 atoms, 720 k-points) to 3.7 min (36 atoms, 64 k-points, cell with vacuum) on 16 vCPUs, summing to 11 min.", "Together these used 7.1 vCPU-hours.", "These runs were for 4 cuts of its faces together."]}}